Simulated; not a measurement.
{"formula": "ZnS", "space_group": "P3m1", "property": "effective masses", "method": {"name": "r²SCAN without spin–orbit coupling or phonons, as the bare bands' conductivity masses, averaged over each edge's carriers at 300 K", "program": "The DFT code and BoltzTraP2 26.3.1", "known_error": "In our tests against HSE06 with spin–orbit coupling, r²SCAN's mean masses were 8% off for the electrons of 12 semiconductors and 13% off for the holes of nine, which were mostly too light."}, "notes": ["A carrier's mass is the harmonic mean over directions.", "The distance to the next band is the least at one k-point, among the states within 0.1 eV of the edge.", "Spin–orbit coupling splits a degenerate valence top, and can make the holes' density-of-states mass lighter.", "The remaining notes are on the crystal's structure and ground state.", "The gap in r²SCAN is typically 20 to 30% too narrow, by our tests."], "values": {"electron_mass_mₑ": 0.21, "electron_masses_by_direction_mₑ": {"in the ab plane": 0.21, "along c": 0.2}, "electron_density_of_states_mass_mₑ": 0.2, "effective_density_of_conduction_states_at_300_K_per_cm3": 2.3e+18, "conduction_bottom_at": "Γ", "distance_to_the_next_conduction_band_eV": 0.01, "hole_mass_mₑ": 1.2, "hole_masses_by_direction_mₑ": {"in the ab plane": 1.1, "along c": 1.6}, "hole_density_of_states_mass_mₑ": 1.8, "effective_density_of_valence_states_at_300_K_per_cm3": 6.1e+19, "valence_top_at": "Γ", "distance_to_the_next_valence_band_eV": 0.0}, "measured": ["Measured on ZnS (phase not stated): electron mass 0.28 m_e (at Γ).", "Measured on ZnS (wurtzite, P63mc): electron mass 0.28 m_e (in the basal plane).", "Measured on ZnS (wurtzite, P63mc): electron mass 0.28 m_e (along c).", "Measured on ZnS (hexagonal (C6v)): electron mass 0.28 m_e (single crystal).", "Measured on ZnS (wurtzite, P63mc): electron mass 0.27 m_e (in the basal plane).", "Measured on ZnS (phase not stated): hole mass 0.59 m_e.", "Measured on ZnS (α, P63mc): hole mass 0.5 m_e (in the basal plane).", "Measured on ZnS (hexagonal): hole mass 1.4 m_e (along c, heavy hole).", "Measured on ZnS (wurtzite, P63mc): hole mass 0.49 m_e (in the basal plane, top valence band (Γ9)).", "Measured on ZnS (phase not stated): hole mass 0.58 m_e.", "Measured on ZnS (wurtzite, P63mc): hole mass 1.4 m_e (along c, A valence band)."], "structure": {"cell": {"a": 3.809, "c": 49.843}, "sites": [["Zn", "1a", 0, 0, 0], ["Zn", "1a", 0, 0, 0.125], ["Zn", "1a", 0, 0, 0.2501], ["Zn", "1a", 0, 0, 0.3751], ["Zn", "1a", 0, 0, 0.625], ["Zn", "1a", 0, 0, 0.7501], ["Zn", "1b", "1/3", "2/3", 0.0625], ["Zn", "1b", "1/3", "2/3", 0.3126], ["Zn", "1b", "1/3", "2/3", 0.5001], ["Zn", "1b", "1/3", "2/3", 0.6876], ["Zn", "1b", "1/3", "2/3", 0.8751], ["Zn", "1c", "2/3", "1/3", 0.1876], ["Zn", "1c", "2/3", "1/3", 0.4376], ["Zn", "1c", "2/3", "1/3", 0.5626], ["Zn", "1c", "2/3", "1/3", 0.8125], ["Zn", "1c", "2/3", "1/3", 0.9376], ["S", "1a", 0, 0, 0.0782], ["S", "1a", 0, 0, 0.2033], ["S", "1a", 0, 0, 0.3283], ["S", "1a", 0, 0, 0.5782], ["S", "1a", 0, 0, 0.7033], ["S", "1a", 0, 0, 0.9532], ["S", "1b", "1/3", "2/3", 0.0156], ["S", "1b", "1/3", "2/3", 0.2657], ["S", "1b", "1/3", "2/3", 0.4532], ["S", "1b", "1/3", "2/3", 0.6407], ["S", "1b", "1/3", "2/3", 0.8282], ["S", "1c", "2/3", "1/3", 0.1407], ["S", "1c", "2/3", "1/3", 0.3908], ["S", "1c", "2/3", "1/3", 0.5158], ["S", "1c", "2/3", "1/3", 0.7657], ["S", "1c", "2/3", "1/3", 0.8908]], "relaxed_in": "r²SCAN", "starting_structure": "a calculated one from the Materials Project"}, "ground_state": {"method": "r²SCAN", "program": "dft", "energy_above_hull_meV_per_atom": 0, "magnetic_order": "none"}, "notes_on_the_results": {"notes": ["Two bands meet at the valence top, to within 5 meV."]}, "run_times": {"this_property": ["r²SCAN single point with band energies, 6 runs (32 atoms, 36 k-points): from 21 s (bands at 16 k-points) to 2.7 min (bands at 320 k-points) on 16 vCPUs (AMD EPYC), summing to 7.7 min.", "BoltzTraP2, band interpolation and Boltzmann transport (32 atoms, 24 bands, 165 irreducible k-points): 25 s on 4 vCPUs (AMD EPYC).", "Together these used 2.1 vCPU-hours."]}}